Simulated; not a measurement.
{"series": "Scattering at the faces of Cu (fcc), with a thin quenched layer of TiN", "what_changes": "the face", "about": "These values are gathered from the members' own records, and the series may have further members that aren't given here. A pair of members is compared in the methods that have both. The methods disagree on it if two put it in opposite orders, each by more than any stated margin, and it's otherwise too close to tell if one is within that margin. Signs are counted likewise. A percentage is null where the mean size is within the margin. Agreement between methods doesn't show that they're right.", "quantities": [{"quantity": "drift_lost", "methods_and_checks": ["Plane-wave PAW DFT in the DFT code gave the probabilities with which the face reflects each Bloch state at the Fermi level of a half-infinite crystal into each other one. Boltzmann's equation then gave what that costs a current along the face, with the crystal's own band velocities and one mean free path for all states. Nothing is fitted. Structures were relaxed in r²SCAN (with rVV10 under a sheet), in cells about 1 nm wide, but for steps and ordered layers. A learned potential first relaxed any defects and roughness, and annealed or melted any cover that was laid at random, which may have ordered. All methods share those structures. Faces and their endings were chosen by their geometry, and not by their energies. drift_lost is 0 for a face that keeps every electron's velocity along it, and 1 for a diffuse one, and it passes 1 where electrons are turned back. One minus it is the specularity that gives a thick film the same resistivity under Fuchs' boundary condition on this crystal's own Fermi surface. That isn't the one that the free-electron formula would fit, nor the share that keeps its wavevector. The added resistivity times the thickness is for one such face on a film that is much thicker than the mean free path, and doesn't depend on that path. Both are means over the current's directions in the face, unless one is named. A point defect's cross-section is the rise in drift_lost over the flat bare face's, times the area for each defect. The atoms are frozen. Left out are roughness on scales beyond the cell, any conduction by surface states or by a covering layer itself, collisions while an electron lingers at the face, and a thin film's own quantised bands. This method missed its lab check. The main method differed from 14 measured rises in resistivity of thin single-crystal films, of 6 elemental metals, by a factor of 1.8 on average (all too low), with a guessed roughness or cover and the other face diffuse. In the one magnet it was over fourfold too low. It differed from 12 measured effects of covering or roughening a face by a factor of 2.0 on average, and on differences between one metal's covers did hardly better than predicting none. Nearly all of those measurements are from one laboratory. No compound has a firm check. Earlier calculations of scattering at faces missed too. For adsorbates in eight small cells, a cutoff of 570 eV, a thicker slab and a denser self-consistent mesh each moved drift_lost by at most 1.5%, four times the summed k-points by at most 3% (but one bare face's by 7%), and a deeper and finer relaxation by at most 6%. Cells 1.5 times as wide moved it by at most 3% for four rough faces and by +13% for an oxidised one, and raised four lone adsorbates' cross-sections by 0 to 23%. A smearing of 0.2 eV can itself change a face's reflections. Quantum wave packets, in tight-binding models fitted to DFT, were run on wide unrelaxed films 4 to 10 nm thick, with a lifetime of 15 fs. Their rise over the bulk's resistivity was the following multiple of this model's for the same finite film: 1.07 to 1.4 for rough Cu(111) and Cu(100), 1.4 to 1.6 for rough Rh(111), 1.6 to 2.4 for rough Mo(100), 0.8 to 0.9 for flat Cu(111), 1.2 to 1.3 for flat Rh(111), and 1.6 to 1.9 for flat Mo(100). On flat Cu(100) they gave a rise of 2 to 4%, where this model gives under 0.5%."], "members": [{"member": "Cu(111)", "note": "So thin a layer of TiN can crystallise as it cools, and its scattering then hangs on how its count of atoms fits the cell. Here one sample formed planes, of 18+17+2+1 atoms. Sample 1 of the layer is at least partly crystalline: in its most ordered slice of 16 heavy atoms, the strongest Bragg peak off the normal is 0.98 of the way from that of random places to a lattice's. Its two samples' drift_lost differs by 0.11.", "r²SCAN": 0.897, "PBEsol": 0.894, "LAK": 0.904}, {"member": "Cu(100)", "note": "So thin a layer of TiN can crystallise as it cools, and its scattering then hangs on how its count of atoms fits the cell. Here each sample formed planes, of 21+25 atoms. Sample 1 of the layer is at least partly crystalline: in its most ordered slice of 16 heavy atoms, the strongest Bragg peak off the normal is 0.97 of the way from that of random places to a lattice's. Sample 2 of the layer is at least partly crystalline: in its most ordered slice of 16 heavy atoms, the strongest Bragg peak off the normal is 0.96 of the way from that of random places to a lattice's.", "r²SCAN": 0.963, "PBEsol": 0.94, "LAK": 0.98}, {"member": "Cu(110)", "note": "So thin a layer of TiN can crystallise as it cools, and its scattering then hangs on how its count of atoms fits the cell. Here one sample formed planes, of 24+24 atoms. Sample 1 of the layer is at least partly crystalline: in its most ordered slice of 16 heavy atoms, the strongest Bragg peak off the normal is 0.85 of the way from that of random places to a lattice's. Sample 2 of the layer is at least partly crystalline: in its most ordered slice of 16 heavy atoms, the strongest Bragg peak off the normal is 0.93 of the way from that of random places to a lattice's. Its two samples' drift_lost differs by 0.08.", "r²SCAN": 0.906, "PBEsol": 0.887, "LAK": 0.915}], "agreement": {"margin": 0.02, "all methods": {"on_each_member's_sign": {"agree": 3, "disagree": 0}, "on_each_pair's_order": {"agree": 2, "disagree": 0, "too_close_to_tell": 1}}, "PBEsol against r²SCAN": {"on_each_member's_sign": {"agree": 3, "disagree": 0}, "on_each_pair's_order": {"agree": 2, "disagree": 0, "too_close_to_tell": 1}, "mean_difference": -0.015, "mean_absolute_difference_as_percent_of_the_mean_size": 1.6, "mean_absolute_difference_in_changes_between_members_as_percent_of_their_mean_size": 30.3}, "LAK against r²SCAN": {"on_each_member's_sign": {"agree": 3, "disagree": 0}, "on_each_pair's_order": {"agree": 2, "disagree": 0, "too_close_to_tell": 1}, "mean_difference": 0.011, "mean_absolute_difference_as_percent_of_the_mean_size": 1.2, "mean_absolute_difference_in_changes_between_members_as_percent_of_their_mean_size": 15.2}}}, {"quantity": "one face's added resistivity times the film's thickness, in µΩ cm nm", "methods_and_checks": ["Plane-wave PAW DFT in the DFT code gave the probabilities with which the face reflects each Bloch state at the Fermi level of a half-infinite crystal into each other one. Boltzmann's equation then gave what that costs a current along the face, with the crystal's own band velocities and one mean free path for all states. Nothing is fitted. Structures were relaxed in r²SCAN (with rVV10 under a sheet), in cells about 1 nm wide, but for steps and ordered layers. A learned potential first relaxed any defects and roughness, and annealed or melted any cover that was laid at random, which may have ordered. All methods share those structures. Faces and their endings were chosen by their geometry, and not by their energies. drift_lost is 0 for a face that keeps every electron's velocity along it, and 1 for a diffuse one, and it passes 1 where electrons are turned back. One minus it is the specularity that gives a thick film the same resistivity under Fuchs' boundary condition on this crystal's own Fermi surface. That isn't the one that the free-electron formula would fit, nor the share that keeps its wavevector. The added resistivity times the thickness is for one such face on a film that is much thicker than the mean free path, and doesn't depend on that path. Both are means over the current's directions in the face, unless one is named. A point defect's cross-section is the rise in drift_lost over the flat bare face's, times the area for each defect. The atoms are frozen. Left out are roughness on scales beyond the cell, any conduction by surface states or by a covering layer itself, collisions while an electron lingers at the face, and a thin film's own quantised bands. This method missed its lab check. The main method differed from 14 measured rises in resistivity of thin single-crystal films, of 6 elemental metals, by a factor of 1.8 on average (all too low), with a guessed roughness or cover and the other face diffuse. In the one magnet it was over fourfold too low. It differed from 12 measured effects of covering or roughening a face by a factor of 2.0 on average, and on differences between one metal's covers did hardly better than predicting none. Nearly all of those measurements are from one laboratory. No compound has a firm check. Earlier calculations of scattering at faces missed too. For adsorbates in eight small cells, a cutoff of 570 eV, a thicker slab and a denser self-consistent mesh each moved drift_lost by at most 1.5%, four times the summed k-points by at most 3% (but one bare face's by 7%), and a deeper and finer relaxation by at most 6%. Cells 1.5 times as wide moved it by at most 3% for four rough faces and by +13% for an oxidised one, and raised four lone adsorbates' cross-sections by 0 to 23%. A smearing of 0.2 eV can itself change a face's reflections. Quantum wave packets, in tight-binding models fitted to DFT, were run on wide unrelaxed films 4 to 10 nm thick, with a lifetime of 15 fs. Their rise over the bulk's resistivity was the following multiple of this model's for the same finite film: 1.07 to 1.4 for rough Cu(111) and Cu(100), 1.4 to 1.6 for rough Rh(111), 1.6 to 2.4 for rough Mo(100), 0.8 to 0.9 for flat Cu(111), 1.2 to 1.3 for flat Rh(111), and 1.6 to 1.9 for flat Mo(100). On flat Cu(100) they gave a rise of 2 to 4%, where this model gives under 0.5%."], "members": [{"member": "Cu(111)", "note": "So thin a layer of TiN can crystallise as it cools, and its scattering then hangs on how its count of atoms fits the cell. Here one sample formed planes, of 18+17+2+1 atoms. Sample 1 of the layer is at least partly crystalline: in its most ordered slice of 16 heavy atoms, the strongest Bragg peak off the normal is 0.98 of the way from that of random places to a lattice's. Its two samples' drift_lost differs by 0.11.", "r²SCAN": 10.47, "PBEsol": 10.32, "LAK": 10.62}, {"member": "Cu(100)", "note": "So thin a layer of TiN can crystallise as it cools, and its scattering then hangs on how its count of atoms fits the cell. Here each sample formed planes, of 21+25 atoms. Sample 1 of the layer is at least partly crystalline: in its most ordered slice of 16 heavy atoms, the strongest Bragg peak off the normal is 0.97 of the way from that of random places to a lattice's. Sample 2 of the layer is at least partly crystalline: in its most ordered slice of 16 heavy atoms, the strongest Bragg peak off the normal is 0.96 of the way from that of random places to a lattice's.", "r²SCAN": 10.99, "PBEsol": 10.78, "LAK": 11.18}, {"member": "Cu(110)", "note": "So thin a layer of TiN can crystallise as it cools, and its scattering then hangs on how its count of atoms fits the cell. Here one sample formed planes, of 24+24 atoms. Sample 1 of the layer is at least partly crystalline: in its most ordered slice of 16 heavy atoms, the strongest Bragg peak off the normal is 0.85 of the way from that of random places to a lattice's. Sample 2 of the layer is at least partly crystalline: in its most ordered slice of 16 heavy atoms, the strongest Bragg peak off the normal is 0.93 of the way from that of random places to a lattice's. Its two samples' drift_lost differs by 0.08.", "r²SCAN": 11.92, "PBEsol": 11.62, "LAK": 12.06}], "agreement": {"margin": 0.3, "all methods": {"on_each_member's_sign": {"agree": 3, "disagree": 0}, "on_each_pair's_order": {"agree": 3, "disagree": 0}}, "PBEsol against r²SCAN": {"on_each_member's_sign": {"agree": 3, "disagree": 0}, "on_each_pair's_order": {"agree": 3, "disagree": 0}, "mean_difference": -0.22, "mean_absolute_difference_as_percent_of_the_mean_size": 2.0, "mean_absolute_difference_in_changes_between_members_as_percent_of_their_mean_size": 10.3}, "LAK against r²SCAN": {"on_each_member's_sign": {"agree": 3, "disagree": 0}, "on_each_pair's_order": {"agree": 3, "disagree": 0}, "mean_difference": 0.16, "mean_absolute_difference_as_percent_of_the_mean_size": 1.4, "mean_absolute_difference_in_changes_between_members_as_percent_of_their_mean_size": 3.4}}}]}